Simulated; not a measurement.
{"formula": "CaFe3O5", "space_group": "Cmcm", "property": "refractive index and optical absorption", "method": {"name": "r²SCAN+U by independent particles, moved to HSE06's gap, without excitons, local fields, phonons or spin–orbit coupling", "program": "dft", "known_error": "We have no test on magnets, and in our tests on 54 other crystals with direct gaps over 1.2 eV, it missed the refractive index measured below the gap by 3% on average."}, "notes": ["In a magnet one shift for all transitions is crude, and those within an ion's own shell, which colour many such crystals, are missing. Its magnetic order, with its orbitals, has less symmetry than the given structure, and so adds to any difference between polarisations. Domains, or warmth, would average that part out.", "The onsets share the error of HSE06's gap. In our tests on 44 magnetic insulators of 3d metals, HSE06 missed the measured gap, mostly an edge of absorption, by 0.7 eV on average, and was usually too wide.", "The remaining notes are on the crystal's structure and ground state.", "In our tests on oxides, the gap in r²SCAN with a U missed measured ones by 0.5 eV on average, and was about as often too wide as too narrow.", "r²SCAN+U can choose the wrong magnetic order, or give one to a crystal that really has none."], "caution": "Some of these results are doubtful; see the notes after them.", "structure": {"cell": {"a": 3.032, "b": 10.109, "c": 12.584}, "sites": [["Ca", "4c", 0, 0.4785, 0.25], ["Fe", "4a", 0, 0, 0], ["Fe", "8f", 0, 0.2669, 0.6101], ["O", "4c", 0, 0.8074, 0.25], ["O", "8f", 0, 0.0969, 0.1357], ["O", "8f", 0, 0.3485, 0.0528]], "relaxed_in": "r²SCAN+U (U = 2.5 eV on Fe)", "starting_structure": "a measured one from the Crystallography Open Database"}, "values": {"refractive_index_at_long_wavelengths": 2.31, "electronic_permittivity": 5.32, "refractive_index_at_589_nm": 2.55, "refractive_index_at_589_nm_by_polarisation": {"along a": 2.51, "along b": 2.79, "along c": 2.44}, "birefringence_at_long_wavelengths": 0.07, "birefringence_at_589_nm": 0.336, "abbe_number": null, "onset_of_direct_absorption_at_1_per_μm_eV": 1.93, "onset_above_band_gap_eV": 0.0, "onset_of_direct_absorption_at_10_per_μm_eV": 2.1, "direct_absorption_at_589_nm_per_μm": 10, "efficiency_of_an_ideal_solar_cell_0.5_μm_thick_by_direct_absorption_percent": 19.7}, "ground_state": {"method": "r²SCAN+U", "program": "dft", "energy_above_hull_meV_per_atom": 0, "magnetic_order": "antiferromagnetic"}, "notes_on_the_results": {"notes": ["Every transition is moved up by 0.42 eV, which makes the least direct gap 1.93 eV, as in HSE06. That is also its band gap.", "The transition across r²SCAN+U's least direct gap is weak: its Kane energy 2|p|²/m is 0.11 eV, as a mean over polarisations (0.00 along a, 0.31 along b and 0.03 along c). That is summed over the 2 transitions within about 0.03 eV of the lowest. No transition at that point up to 3.0 eV higher has a mean Kane energy of 1 eV.", "Some polarisation reaches 1 per μm at 1.93 eV, and at 2.28 eV all of them do, a spread of 0.35 eV. By axis, it is first reached at 2.28 eV along a, 1.93 eV along b and 1.94 eV along c.", "Up to 9 eV, the mean ε₂, smoothed, has 6 peaks, of which the lowest in energy and the most prominent are 2.1 at 2.1 eV, 1.9 at 3.0 eV, 4.7 at 3.7 eV and 5.8 at 4.8 eV.", "Light of 589 nm lies above the direct gap, so the index there is the real part of a complex one, which we haven't tested and which can change fast with the wavelength. The mean index doesn't rise from 656 nm to 486, where it is 2.65 and 2.46, so it has no Abbe number.", "Sunlight (AM1.5G) offers 16.3 mA/cm² above the band gap of 1.93 eV, of which a film 500 nm thick on a mirror, with no reflection at its front, absorbs 13.2. With only the radiative loss of a perfect absorber with that gap, a film's efficiency would be 19.7%.", "The order of its spins splits polarisations that the given structure makes alike, so the spread of the onsets is unsure, and the birefringence may owe something to that order.", "The remaining notes are on the crystal's structure and ground state.", "The lowest calculated mixture of competing phases rests on the fitted energy of Fe, with which that metal's compounds are usually off by 0.1 eV for each of its atoms, and seldom by over 0.3. Alloys and other metal-rich compounds of Fe are left out in r²SCAN+U, and one of them might lower the mixture.", "In its magnetic order, a distortion shifts atoms by up to 0.01 Å, which is averaged out in the structure that is given."]}, "run_times": {"this_property": ["HSE06 single point with band energies, 2 runs (36 atoms, 18 k-points, bands at 2 k-points, spin-polarised): 9.4 to 12 min each on 16 vCPUs.", "PBEsol+U single point, 2 runs (36 atoms, 10 k-points, spin-polarised): 36 to 61 s each on 4 vCPUs (AMD EPYC).", "PBEsol+U search for the lowest filling of the orbitals (36 atoms, 10 k-points, spin-polarised, light settings): 1.8 min on 4 vCPUs (AMD EPYC).", "r²SCAN+U single point with independent-particle optics, 2 runs (36 atoms, 96 k-points, spin-polarised): 3.3 min (1 k-point for the optics, 128 empty bands) and 2.1 h (171 empty bands) on 16 vCPUs.", "Together these used 40 vCPU-hours."]}}